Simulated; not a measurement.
{"formula": "Al2W3O12", "space_group": "Pbcn", "property": "the electronic and static permittivities, Born charges and optical vibrations at Γ", "method": {"name": "the dielectric response, starting from the crystal as relaxed in r²SCAN+D3", "program": "our DFT code", "run_in": "r²SCAN+D3", "as_run": ["Our DFT code calculated the response to a field and the vibrations at Γ by perturbation theory in r²SCAN+D3, for the relaxed crystal."], "by_quantity": ["birefringence: r²SCAN+D3, of the electrons alone, at long wavelengths; in size", "refractive index: r²SCAN+D3, of the electrons alone, at long wavelengths"], "in_general": "Perturbation theory gives the electronic permittivity and, except in most magnets, the Born charges. Where it can't take the ground state's functional, another stands in. Harmonic vibrations give the ions' part. Against measurements, r²SCAN's electronic permittivity was typically 5% off (HSE06's 2%), at worst 31% high or 66% low, and the top frequency 3%. Across 120 crystals, r²SCAN's static permittivity was typically 4% off below 20, and 21% above. Our DFT code gives the electrons' response and force constants. A repeat uses VASP. Our own scripts take slopes where runs give only forces or Berry phases, impose symmetry and sum rules, find the modes, and apply Gonze and Lee's formulas."}, "notes": ["Our DFT code calculated the response to a field and the vibrations at Γ by perturbation theory in r²SCAN+D3, for the relaxed crystal."], "caution": "Some of these results are doubtful; see the notes after them.", "values": {"electronic_permittivity": 2.89, "static_permittivity": 5.8, "refractive_index": 1.699, "birefringence": 0.018, "lowest_optical_vibration_at_Γ_in_cm⁻¹": 15, "highest_vibration_at_Γ_without_the_longitudinal_shift_in_cm⁻¹": 1063, "highest_vibration_at_Γ_with_the_longitudinal_shift_in_cm⁻¹": 1065}, "structure": {"cell": {"a": 12.507, "b": 9.046, "c": 9.119}, "sites": [["Al", "8d", 0.1203, 0.2503, 0.0356], ["W", "4c", 0, 0.5228, 0.25], ["W", "8d", 0.1451, 0.1002, 0.3781], ["O", "8d", 0.0197, 0.1784, 0.4221], ["O", "8d", 0.0615, 0.3668, 0.8857], ["O", "8d", 0.0987, 0.408, 0.1695], ["O", "8d", 0.1399, 0.0936, 0.9041], ["O", "8d", 0.174, 0.1341, 0.1907], ["O", "8d", 0.2437, 0.1792, 0.4927]], "relaxed_in": "r²SCAN+D3", "starting_structure": "a calculated one from the Materials Project"}, "notes_on_the_results": {"notes": ["Electronic permittivity ε∞, with the ions held: 2.85 along a, 2.91 along b and 2.90 along c, with a mean of 2.89. Well below the gap and above the vibrations, the mean gives a refractive index of 1.699, and the birefringence is 0.018.", "Born charges in e, as means over directions, with their range over an element's sites: Al +4.24, W +3.72 to +3.82, O −1.76 to −1.59.", "Static permittivity, with the ions free and the cell held: 5.60 along a, 5.97 along b and 5.94 along c, with a mean of 5.84. Of the 2.95 that the ions add to the mean, 0.41 comes from the vibration at 443 cm⁻¹ (kinetic energy 70% Al and 27% O), 0.33 from that at 444 cm⁻¹ (67% Al and 29% O) and 0.27 from that at 435 cm⁻¹ (65% Al and 31% O). The lowest vibration that adds 0.1 or more is at 355 cm⁻¹ (89% O), and adds 0.24. The polar vibrations' mean frequency, weighted by what each adds and taken over inverse squares, is 403 cm⁻¹. That leaves out those under 131 cm⁻¹, which together add only 0.10.", "Optical vibrations at Γ, without the longitudinal shift, run from 15 to 1063 cm⁻¹, and number 201. The lowest one's kinetic energy is 85% O and 14% W, and the highest one's 95% O. With the field that a long polar wave brings, the highest frequency in any direction is 1065 cm⁻¹.", "The lowest frequency is too near zero to tell whether the crystal would distort, since for such a vibration a real one under 20 cm⁻¹ can't be told from an imaginary one."], "on_the_method": {"caveats": ["The lowest frequency is too near zero to tell whether the crystal would distort, since for such a vibration a real one under 20 cm⁻¹ can't be told from an imaginary one.", "D3's coefficients change steeply with this crystal's size, which may have given it a false cell, energy, modulus or magnetic order."]}}, "run_times": {"this_calculation": ["Our DFT code, r²SCAN+D3 DFPT Γ-point phonons, permittivity and Born charges with their ground state (68 atoms, 12 k-points, further k-points of its own for the field's response): 5.0 min on 16 vCPUs (AMD EPYC)."]}}